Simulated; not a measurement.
{"formula": "Ca4FeO5", "space_group": "C2/m", "property": "magnetic ordering temperature, exchange couplings and magnons", "method": {"name": "r²SCAN+U (U = 2.5 eV on Fe) fit to collinear orders' energies, with a classical Monte Carlo", "program": "The DFT code and UppASD 6.0.2", "known_error": "On oxides and fluorides with a U it was mostly too low, and came within a quarter of the measured ordering temperature for 7 of 9 in our first test but only 1 of 11 in a second, where it gave 0.1 to 2 times the measured one, and it was far too high for a ferromagnetic iodide."}, "notes": ["The couplings are from the energies of collinear orders, with the relaxed crystal held. 15 runs were made, in cells of up to 80 atoms. The k-meshes have 12 to 24 points.", "The magnons are from linear spin-wave theory without anisotropy.", "The Curie–Weiss temperature is much rougher than an ordering temperature, and can have the wrong sign where couplings compete.", "A coupling's neighbours are the number of such pairs that an atom of its first site has, on average.", "With the same couplings, quantum spins S would have mean-field and Curie–Weiss temperatures (S + 1)/S times as large as these classical ones.", "With a U the couplings and magnons may still be too strong. Classical spins order too low, which can hide that in the temperature.", "The remaining notes are on the crystal's structure and ground state.", "In our tests on oxides, the gap in r²SCAN with a U missed measured ones by 0.5 eV on average, and was about as often too wide as too narrow.", "r²SCAN+U can choose the wrong magnetic order, or give one to a crystal that really has none.", "With a U, an order of the d orbitals can distort a crystal far more than it really does."], "caution": "Some of these results are doubtful; see the notes after them.", "structure": {"cell": {"a": 10.411, "b": 4.744, "c": 7.349, "beta": 134.12}, "sites": [["Ca", "4i", 0.2062, 0, 0.6062], ["Ca", "4i", 0.4005, 0, 0.1975], ["Fe", "2a", 0, 0, 0], ["O", "2b", 0, 0.5, 0], ["O", "4i", 0.0908, 0, 0.8128], ["O", "4i", 0.299, 0, 0.3966]], "relaxed_in": "r²SCAN+U (U = 2.5 eV on Fe)", "starting_structure": "a calculated one from the Alexandria database"}, "values": {"neel_temperature_K": null, "mean_field_temperature_K": 58, "curie_weiss_temperature_K": -58, "model_keeps_the_order": true, "magnon_bandwidth_meV": 7.5, "fastest_magnon_speed_km_per_s": 5.2, "slowest_magnon_speed_km_per_s": 0.67, "mean_spins_with_what_they_induce_μB": {"Fe": 4.0}, "chief_couplings": [{"pair": "Fe–Fe", "distance_Å": 4.74, "neighbours": 2, "spins": "opposed", "J_meV": -7.37}, {"pair": "Fe–Fe", "distance_Å": 5.79, "neighbours": 4, "spins": "half opposed", "J_meV": -0.02}, {"pair": "Fe–Fe", "distance_Å": 7.35, "neighbours": 2, "spins": "opposed", "J_meV": -0.05}, {"pair": "Fe–Fe", "distance_Å": 7.47, "neighbours": 2, "spins": "opposed", "J_meV": -0.06}]}, "ground_state": {"method": "r²SCAN+U", "program": "dft", "energy_above_hull_meV_per_atom": 36, "magnetic_order": "antiferromagnetic"}, "notes_on_the_results": {"notes": ["They are fitted to E = −Σ J e·e over pairs of unit vectors, so a positive J favours parallel spins. There are 7 couplings, out to 8.8 Å, which take in those of longer bonds. Of the couplings, 3 are too small to tell from none, and taken as none. The fit misses the energies by 0.01 meV per spin, where those energies span 15 meV per spin.", "All of one atom's couplings add up to: Fe +14.9 meV. In such a sum each counts as positive where it favours this order. In the model, parallel spins lie 15 meV per spin above this order, with the structure held.", "In the model this order is stable against every small turn, so no spiral, canting or other order lies lower.", "In a classical Monte Carlo (UppASD) it orders at 9.8 K, against 58 K in mean field. Its couplings of over a twentieth of the strongest join the spins only into chains. The Monte Carlo's figure then rests on what little holds the order together, and on the shape of the sample that was simulated, so it isn't given as a value. Whether and where the real crystal orders would also depend on quantum fluctuations and on the anisotropy, which is left out.", "The remaining notes are on the crystal's structure and ground state.", "The crystal's relaxation began in space group I4 with 10 atoms in the primitive cell, and didn't keep that symmetry.", "The lowest calculated mixture of competing phases rests on the fitted energy of Fe, with which that metal's compounds are usually off by 0.1 eV for each of its atoms, and seldom by over 0.3. Alloys and other metal-rich compounds of Fe are left out in r²SCAN+U, and one of them might lower the mixture."]}, "run_times": {"this_property": ["r²SCAN+U single point, 15 runs (spin-polarised): from 22 s (40 atoms, 24 k-points) to 3.2 min (80 atoms, 12 k-points) on 16 vCPUs (Intel Xeon), summing to 23 min.", "UppASD, classical Heisenberg Monte Carlo temperature scan with the model's ground state and spin waves (4 spins and 20 couplings per cell, supercells of some thousands of spins): 17 s on 16 vCPUs (AMD EPYC).", "Together these used 6.1 vCPU-hours."]}}